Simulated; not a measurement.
{"formula": "LaPdCuAl5", "space_group": "Imm2", "property": "relaxed structure and formation energy", "method": {"name": "r²SCAN", "program": "dft", "known_error": "On alloys and other crystals with few anions or none in our tests, it missed measured formation enthalpies by 0.05 eV per atom and volumes by 1.5% on average. Its competing phases and elements may have used one too. Put on one zero, their energies agreed within 0.13 meV per atom in nine of ten, but about one magnetic run in fifty ended in another state."}, "notes": ["A learned potential took the relaxation's first steps, and DFT finished it. No distortion of lower symmetry was looked for, except any that an order of spins or orbitals brings, so the crystal may be unstable against one.", "The hull is built from a list of measured and predicted phases of these elements, in the same method. Most of those were relaxed by a learned potential and then loosely by DFT, which in a few left the potential's cell as it was.", "In our tests the cohesive energies of 22 transition metals missed by 0.4 eV per atom on average, and a compound carries its elements' errors in proportion.", "The states at the Fermi level are averaged over about 0.1 eV.", "A label such as Al1 counts that element's sites, in the structure's order.", "The formation energy is relative to double hcp La, fcc Pd (ferromagnetic in r²SCAN, unlike the real metal; the moments lower that metal by about 10 meV per Pd atom), fcc Cu and fcc Al.", "Our list of phases has no other structure of this formula, so none was compared."], "values": {"formation_energy_eV_per_atom": -0.589, "energy_above_hull_meV_per_atom": 0, "cohesive_energy_eV_per_atom": 4.32, "band_gap_eV": 0.0, "states_at_fermi_level_per_eV_per_atom": 0.31, "unenhanced_sommerfeld_coefficient_mJ_per_K2_per_mol_of_atoms": 0.72, "density_g_per_cm3": 5.1, "volume_Å3_per_atom": 18.06, "magnetic_order": "none", "dimensions_of_bonding": 3, "is_polar": true, "nearest_neighbours_Å": {"Cu–Al": 2.36, "Pd–Al": 2.4, "La–Cu": 3.18}, "neighbours": {"La": "2 Cu at 3.18 Å, 2 Pd at 3.32 Å and 14 Al at 3.36 to 3.73 Å", "Pd": "7 Al (1 at 2.40, 2 at 2.50 and 4 at 2.60 Å) and 2 La at 3.32 Å", "Cu": "7 Al (1 at 2.36, 2 at 2.46 and 4 at 2.61 Å) and 2 La at 3.18 Å", "Al1": "1 Cu at 2.36 Å, 1 Pd at 2.40 Å (Cu–Al–Pd 180°), 8 Al (4 at 2.84 and 4 at 2.90 Å) and 2 La at 3.60 Å", "Al2": "1 Pd at 2.50 Å, 2 Cu at 2.61 Å, 6 Al at 2.69 to 2.98 Å and 3 La (2 at 3.42 and 1 at 3.62 Å)", "Al3": "1 Cu at 2.46 Å, 2 Pd at 2.60 Å, 6 Al at 2.71 to 2.98 Å and 3 La (2 at 3.36 and 1 at 3.73 Å)"}, "lowest_mixture_of_other_formulas": [{"formula": "La4Pd9Al24", "space_group": "P-1", "share_of_atoms": 0.514, "formation_energy_eV_per_atom": -0.726, "structure_is_by_analogy": true}, {"formula": "LaCu2Al5", "space_group": "Immm", "share_of_atoms": 0.306, "formation_energy_eV_per_atom": -0.417, "structure_is_from": "Alexandria"}, {"formula": "LaCuAl3", "space_group": "I4mm", "share_of_atoms": 0.139, "formation_energy_eV_per_atom": -0.513, "structure_is_from": "the Materials Project"}, {"formula": "LaCu6Al5", "space_group": "Fddd", "share_of_atoms": 0.042, "formation_energy_eV_per_atom": -0.406, "structure_is_by_analogy": true}], "energy_above_that_mixture_meV_per_atom": -1}, "structure": {"cell": {"a": 4.089, "b": 7.204, "c": 9.81}, "sites": [["La", "2a", 0, 0, 0], ["Pd", "2b", 0, 0.5, 0.2335], ["Cu", "2b", 0, 0.5, 0.7486], ["Al", "2b", 0, 0.5, 0.9887], ["Al", "4d", 0, 0.1865, 0.3425], ["Al", "4d", 0, 0.1884, 0.6459]], "relaxed_in": "r²SCAN", "before_relaxation": {"source": "a calculated one from the Open Quantum Materials Database", "space_group": "Imm2", "cell": {"a": 4.095, "b": 7.261, "c": 9.831}, "sites": [["La", "2a", 0, 0, 0], ["Pd", "2b", 0, 0.5, 0.2345], ["Cu", "2b", 0, 0.5, 0.7455], ["Al", "2b", 0, 0.5, 0.9876], ["Al", "4d", 0, 0.1871, 0.3437], ["Al", "4d", 0, 0.189, 0.6438]]}}, "notes_on_the_results": {"notes": ["The relaxed crystal is itself among the listed phases, one from OQMD.", "No lower state came from starting with parallel spins."]}, "run_times": {"relaxation_and_ground_state": ["The learned potential PET-MAD, first guess at the structure, which DFT may not use (8 atoms): 13 s on 4 vCPUs (AMD EPYC).", "r²SCAN single point, 5 runs (8 atoms): from 11 s (288 k-points, light settings) to 16 s (640 k-points) on 4 vCPUs (AMD EPYC), summing to 68 s.", "r²SCAN relaxation, 2 runs (8 atoms): 13 s (288 k-points, 5 steps) and 13 s (640 k-points, 4 steps) on 16 vCPUs (AMD EPYC).", "r²SCAN single point with band energies (8 atoms, 288 k-points, bands at 244 k-points): 15 s on 16 vCPUs (AMD EPYC).", "Together these used 16 vCPU-minutes."]}}